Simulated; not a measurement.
{"formula": "MgHf2Pt3", "space_group": "Imma", "property": "orbital make-up of the electronic states", "method": {"name": "r²SCAN, with Löwdin's projections of the states", "program": "our DFT code", "known_error": "In our tests on 61 crystals, our DFT code and VASP agreed within 0.05 eV on a centre and 1 point on a share nine times in ten, but another choice of orbitals often changes a share by 10 to 60% of itself, and typically moves a centre by 0.1 eV, or by 0.3 for an early metal's d and 0.7 for a metal's p."}, "notes": ["Our DFT code projects the states on free atoms' orbitals, made orthogonal by Löwdin's method, and our own script averages over energy, so counts and shares are approximate.", "A shell's centre is the mean energy of the middle 80% of its filled states, over all its element's atoms, and its marks are the means around their 10% and 90% points. Its count includes its share of the bonds, so a formally empty shell has one too.", "Energies are from the Fermi level, and states are counted down to −12 eV, or −17 for Hf 5d. A shell may have gaps between its marks, so its centre is a mean and needn't be a level. Weight in a distant band can pull a mark far out, and the centre too.", "Densities of states are of both spins, and are converged to about 5%, except beside narrow peaks and in dips. Those at the Fermi level are averaged over about 0.1 eV, so beside a steep edge they take in its tail.", "The rest of the states lies in shells that aren't named, such as most elements' outer s, or in no orbital, as between the atoms. Most metals' empty p shells aren't projected on, so their neighbours' counts and shares take in part of that weight.", "These states are calculated without spin–orbit coupling, which would split Hf 5d and Pt 5d."], "values": {"filled_shells": {"Hf 5d": {"electrons_per_atom": 3.0, "centre_eV": -3.63, "lower_mark_eV": -6.0, "upper_mark_eV": -0.6}, "Pt 5d": {"electrons_per_atom": 9.0, "centre_eV": -4.01, "lower_mark_eV": -5.5, "upper_mark_eV": -2.2}}, "states_at_the_fermi_level_per_eV_per_atom": 0.53, "mean_states_per_eV_per_atom_in_ranges_from_the_fermi_level": {"−1.5 to 0 eV": 0.46, "−0.3 to 0 eV": 0.52, "0 to 0.3 eV": 0.47, "0 to 1.5 eV": 0.64}, "shares_at_the_fermi_level_percent": {"Hf 5d": 44, "Pt 5d": 25, "the rest": 31}, "states_at_the_fermi_level_per_eV_per_atom_of_its_element": {"Hf 5d": 0.71, "Pt 5d": 0.27}}, "structure": {"cell": {"a": 4.615, "b": 6.763, "c": 13.796}, "sites": [["Mg", "4e", 0, 0.25, 0.1761], ["Hf", "4e", 0, 0.25, 0.4889], ["Hf", "4e", 0, 0.25, 0.8347], ["Pt", "4a", 0, 0, 0], ["Pt", "8h", 0, 0.0291, 0.6574]], "relaxed_in": "r²SCAN", "starting_structure": "a calculated one from the Alexandria database"}, "ground_state": {"method": "r²SCAN", "program": "our DFT code", "energy_above_hull_meV_per_atom": 78, "magnetic_order": "none"}, "notes_on_the_results": {"notes": ["Within 1.5 eV of the Fermi level the density of states, per eV and atom and averaged over about 0.1 eV, is highest (0.91) at +1.25 eV. Within 1.5 eV of the Fermi level it is lowest (0.34) at −1.45 eV."]}, "run_times": {"this_property": ["Our DFT code, r²SCAN single point with density of states (12 atoms, 8×8×8 k-mesh, 15×15×15 k-mesh for the density of states): 1.9 min on 16 vCPUs (Intel Xeon)."]}}